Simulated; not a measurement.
{"formula": "LiPd2Tl", "space_group": "I4/mmm", "property": "relaxed structure and formation energy", "method": {"name": "r²SCAN", "program": "our DFT code", "known_error": "On alloys and other crystals with few anions or none in our tests, it missed measured formation enthalpies by 0.05 eV per atom and volumes by 1.5% on average. Its competing phases and elements may have used one too. Put on one zero, their energies agreed within 0.13 meV per atom in nine of ten, but about one magnetic run in fifty ended in another state."}, "notes": ["A learned potential took the relaxation's first steps, and DFT finished it. No distortion of lower symmetry was looked for, except any that an order of spins or orbitals brings, so the crystal may be unstable against one.", "The values with spin–orbit coupling rest on a further run, with no atom moved. All the others leave it out. In our tests on six compounds, our DFT code and VASP differed by 0.01 eV per atom on average in the coupling's effect on the formation energy.", "The hull is built from a list of measured and predicted phases of these elements, in the same method. Most of those were relaxed by a learned potential and then loosely by DFT, which in a few left the potential's cell as it was.", "In our tests the cohesive energies of 22 transition metals missed by 0.4 eV per atom on average, and a compound carries its elements' errors in proportion.", "Without spin–orbit coupling, which lowers free atoms of Tl, Pb, Bi and Po, the cohesive energy is too high.", "The states at the Fermi level are averaged over about 0.1 eV."], "caution": "Some of these results are doubtful; see the notes after them.", "values": {"formation_energy_eV_per_atom": -0.415, "energy_above_hull_meV_per_atom": 0, "cohesive_energy_eV_per_atom": 3.38, "band_gap_eV": 0.0, "states_at_fermi_level_per_eV_per_atom": 0.23, "unenhanced_sommerfeld_coefficient_mJ_per_K2_per_mol_of_atoms": 0.55, "density_g_per_cm3": 10.91, "volume_Å3_per_atom": 16.14, "magnetic_order": "none", "formation_energy_with_spin_orbit_eV_per_atom": -0.425, "band_gap_with_spin_orbit_eV": 0.0, "states_at_fermi_level_with_spin_orbit_per_eV_per_atom": 0.24, "dimensions_of_bonding": 3, "is_polar": false, "nearest_neighbours_Å": {"Li–Pd": 2.8, "Pd–Tl": 2.8}, "neighbours": {"Li": "8 Pd at 2.80 Å and 4 Tl at 2.94 Å [cuboctahedron]", "Pd": "4 Li at 2.80 Å, 4 Tl at 2.80 Å and 4 Pd at 2.94 Å [cuboctahedron]", "Tl": "8 Pd at 2.80 Å and 4 Li at 2.94 Å [cuboctahedron]"}, "lowest_mixture_of_other_formulas": [{"formula": "Li2Pd7Tl3", "space_group": "Fmmm", "share_of_atoms": 0.6, "formation_energy_eV_per_atom": -0.366, "structure_is_from": "Alexandria"}, {"formula": "Li3Pd3Tl2", "space_group": "R3m", "share_of_atoms": 0.4, "formation_energy_eV_per_atom": -0.394, "structure_is_from": "Alexandria"}], "energy_above_that_mixture_meV_per_atom": -37}, "structure": {"cell": {"a": 4.153, "c": 7.486}, "sites": [["Li", "2a", 0, 0, 0], ["Pd", "4d", 0, 0.5, 0.25], ["Tl", "2b", 0, 0, 0.5]], "relaxed_in": "r²SCAN", "before_relaxation": {"source": "a calculated one from the Materials Project", "space_group": "I4/mmm", "cell": {"a": 4.153, "c": 7.515}, "sites": [["Li", "2a", 0, 0, 0], ["Pd", "4d", 0, 0.5, 0.25], ["Tl", "2b", 0, 0, 0.5]]}}, "notes_on_the_results": {"notes": ["The formation energy is relative to bcc Li, fcc Pd (ferromagnetic in r²SCAN, unlike the real metal; the moments lower it by about 10 meV per atom) and hcp Tl.", "Learned potentials relaxed some other structures of this formula and put them higher, and DFT didn't calculate them, so one may still be lower. The nearest is in space group Fm-3m, and is estimated to lie about 25 meV per atom higher.", "The relaxed crystal is itself among the listed phases, one from the Materials Project, and the Materials Project or the COD lists a sample in its space group.", "No lower state came from starting with parallel spins."]}, "run_times": {"relaxation_and_ground_state": ["Our DFT code, r²SCAN single point, 4 runs (4 atoms): from 5 s (600 k-points, light settings) to 6 s (600 k-points, spin-polarised, light settings) on 4 vCPUs (AMD EPYC), summing to 22 s.", "Our DFT code, r²SCAN relaxation (4 atoms, 600 k-points, 5 steps): 8 s on 4 vCPUs (AMD EPYC).", "Our DFT code, r²SCAN relaxation (4 atoms, 3,456 k-points, 5 steps): 11 s on 16 vCPUs (AMD EPYC).", "Our DFT code, r²SCAN single point with band energies (4 atoms, 800 k-points, bands at 301 k-points): 8 s on 4 vCPUs (AMD EPYC).", "Our DFT code, r²SCAN single point with density of states (4 atoms, 14×14×14 k-mesh): 10 s on 4 vCPUs (AMD EPYC).", "Our DFT code, r²SCAN+SOC single point with density of states (4 atoms, 14×14×14 k-mesh): 16 s on 16 vCPUs (AMD EPYC).", "Together these used 10 vCPU-minutes."]}}